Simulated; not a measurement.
{"formula": "CuGeON", "space_group": "Pmc2_1", "property": "elastic stiffness", "method": {"name": "r²SCAN, from the stresses under strains of about 1% with the atoms relaxed, at 0 K", "program": "dft", "known_error": "In our tests of r²SCAN on semiconductors and insulators without moments, the bulk modulus was typically 6% from the measured one (167 crystals), and the shear modulus 4%, mostly too high (57)."}, "notes": ["The constants are the independent ones, in Voigt's notation, with x along a and y in the plane of a and b.", "The first three moduli are a polycrystal's, as Hill's means of Reuss's and Voigt's bounds, and they give the sound speeds and the Debye temperature. The hydrostatic bulk modulus is a single crystal's, in the limit of zero pressure. The minimum conductivity is Cahill's estimate of what vibrations alone would carry in the same solid fully disordered, at high temperature, and isn't the crystal's.", "An elastically stable crystal can still have unstable vibrations.", "The remaining notes are on the crystal's structure and ground state.", "r²SCAN puts Cu's and Ag's filled d levels too high, so such a compound's gap is typically 0.6 to 1.1 eV too narrow, and can close."], "caution": "Some of these results are doubtful; see the notes after them.", "structure": {"cell": {"a": 3.066, "b": 6.745, "c": 5.1}, "sites": [["Cu", "2a", 0, 0.0112, 0], ["Ge", "2b", 0.5, 0.3512, 0.3187], ["O", "2b", 0.5, 0.4207, 0.6531], ["N", "2a", 0, 0.2054, 0.2626]], "relaxed_in": "r²SCAN", "starting_structure": "a calculated one from the Open Quantum Materials Database"}, "values": {"bulk_modulus_GPa": 78.8, "shear_modulus_GPa": 47.9, "young_modulus_GPa": 119, "poisson_ratio": 0.25, "elastically_stable": true, "elastic_constants_GPa": {"C11": 247, "C12": 56.2, "C13": 17.9, "C22": 154, "C23": 57.8, "C33": 95.9, "C44": 100, "C55": 20.3, "C66": 41.7}, "density_g_per_cm3": 5.23, "hydrostatic_bulk_modulus_GPa": 73.1, "bulk_modulus_bounds_GPa": [73.1, 84.5], "shear_modulus_bounds_GPa": [39.0, 56.8], "universal_anisotropy_index": 2.4, "bulk_over_shear_modulus": 1.65, "young_moduli_along_x_y_z_GPa": [226, 110, 74.1], "linear_compressibilities_along_x_y_z_per_TPa": [2.92, 2.23, 8.54], "longitudinal_sound_speed_km_per_s": 5.22, "transverse_sound_speed_km_per_s": 3.02, "mean_sound_speed_km_per_s": 3.36, "debye_temperature_K": 423, "minimum_lattice_thermal_conductivity_W_per_m_K": 1.1}, "ground_state": {"method": "r²SCAN", "program": "dft", "energy_above_hull_meV_per_atom": 102, "magnetic_order": "none"}, "notes_on_the_results": {"notes": ["The crystal is so anisotropic that its polycrystal's shear modulus, and what follows from that, is only a rough guide."]}, "run_times": {"this_property": ["r²SCAN relaxation in a fixed cell for the elastic constants, 7 runs (8 atoms, 168 k-points): from 14 s (2 steps) to 37 s (5 steps) on 4 vCPUs (AMD EPYC), summing to 3.6 min."]}}